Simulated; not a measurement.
{"formula": "C5H13KN2O9P2", "space_group": "P-1", "property": "band gap under pressure", "method": {"name": "r²SCAN+rVV10, from cells of slightly less and more volume with the shape and atoms relaxed, at 0 K", "program": "dft", "known_error": "In our tests of r²SCAN on nine mostly stiff crystals without moments, the gap's dE/d ln V was on average 1.0 eV from the measured one and its dE/dP 7 meV per GPa, though a soft crystal's error per GPa can be many times that."}, "notes": ["Its molecules, chains or layers are only weakly bound to one another, so the modulus, and any slope per GPa, is rough.", "The remaining notes are on the crystal's structure and ground state.", "The gap in r²SCAN+rVV10 is typically 20 to 30% too narrow, by our tests."], "structure": {"cell": {"a": 6.864, "b": 6.852, "c": 13.231, "alpha": 94.15, "beta": 104.1, "gamma": 93.01}, "sites": [["K", "2i", 0.2029, 0.2911, 0.4488], ["C", "2i", 0.2543, 0.2291, 0.9809], ["C", "2i", 0.2734, 0.2893, 0.8877], ["C", "2i", 0.3584, 0.8273, 0.2419], ["C", "2i", 0.4219, 0.7379, 0.0129], ["C", "2i", 0.4282, 0.6443, 0.1907], ["P", "2i", 0.2135, 0.7464, 0.3348], ["P", "2i", 0.426, 0.9942, 0.6946], ["O", "2i", 0.0055, 0.7913, 0.8301], ["O", "2i", 0.0868, 0.5618, 0.2847], ["O", "2i", 0.1, 0.9168, 0.3621], ["O", "2i", 0.1726, 0.5621, 0.6003], ["O", "2i", 0.2253, 0.9116, 0.1593], ["O", "2i", 0.2617, 0.1252, 0.6362], ["O", "2i", 0.3578, 0.8959, 0.7802], ["O", "2i", 0.3776, 0.6907, 0.4325], ["O", "2i", 0.4911, 0.8534, 0.618], ["N", "2i", 0.4459, 0.2143, 0.041], ["N", "2i", 0.4771, 0.3092, 0.8933], ["H", "2i", 0.0378, 0.3369, 0.2088], ["H", "2i", 0.1234, 0.8381, 0.8066], ["H", "2i", 0.1181, 0.5168, 0.6566], ["H", "2i", 0.123, 0.1955, 0.0092], ["H", "2i", 0.1147, 0.1041, 0.6423], ["H", "2i", 0.1612, 0.3217, 0.8195], ["H", "2i", 0.1552, 0.0208, 0.1842], ["H", "2i", 0.2933, 0.6468, 0.6307], ["H", "2i", 0.2607, 0.739, 0.9852], ["H", "2i", 0.2961, 0.544, 0.1562], ["H", "2i", 0.4004, 0.7756, 0.5007], ["H", "2i", 0.465, 0.4287, 0.752], ["H", "2i", 0.4936, 0.1658, 0.1164]], "relaxed_in": "r²SCAN+rVV10", "starting_structure": "a measured one from the Crystallography Open Database"}, "values": {"gap_slope_with_pressure_meV_per_GPa": 43.2, "gap_slope_with_log_volume_eV": -1.11, "least_direct_gap_slope_with_log_volume_eV": -1.07, "hydrostatic_bulk_modulus_GPa": 25.8}, "ground_state": {"method": "r²SCAN+rVV10", "program": "dft", "energy_above_hull_meV_per_atom": 177, "band_gap_eV": 4.3, "magnetic_order": "none"}, "notes_on_the_results": {"notes": ["With 2% less and more volume (steps of 0.02 in ln V), and the shape and atoms relaxed, the pressure changes by +0.55 and −0.48 GPa, which is a bulk modulus of 25.8 GPa. Each 1% of volume changes a by 0.21%, b by 0.45% and c by 0.27%, and the angles too.", "The r²SCAN+rVV10 gap changes by +23 meV when squeezed and by −22 meV when stretched, so dE/d ln V is −1.11 eV and dE/dP is 43.2 meV per GPa.", "The least direct gap changes by +22 meV when squeezed and by −21 meV when stretched, so its dE/d ln V is −1.07 eV and its dE/dP is 41.4 meV per GPa."]}, "run_times": {"this_property": ["r²SCAN+rVV10 relaxation in a fixed cell, 9 runs (64 atoms, 72 k-points): from 31 s (1 step) to 3.0 min (10 steps) on 16 vCPUs, summing to 16 min.", "r²SCAN+rVV10 single point with band energies, 3 runs (64 atoms, 24 k-points): from 22 s (bands at 50 k-points) to 27 s (bands at 51 k-points) on 16 vCPUs (AMD EPYC), summing to 75 s.", "Together these used 4.6 vCPU-hours."]}}